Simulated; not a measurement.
{"formula": "In3AlSb4", "space_group": "P-43m", "property": "Bader charges", "method": {"name": "r²SCAN+rVV10, with Bader's analysis of the density", "program": "our DFT code", "known_error": "In our tests on over 100 crystals, our DFT code's and VASP's mean charges of an element differed by 0.01 e in the median, and by about 0.3 e at most, in perchlorates, where our DFT code's match a calculation with all the electrons."}, "notes": ["A Bader charge is not an oxidation state: in a salt it's usually smaller, and in an alloy it also counts how the atoms share the space.", "Our own script averages the atoms' charges, and gives any maximum of the density on a bond between two like atoms of a non-metal or metalloid to those atoms.", "The values leave out spin–orbit coupling.", "The remaining notes are on the crystal's structure and ground state.", "Without spin–orbit coupling, a narrow gap in r²SCAN+rVV10 of a compound of Sb, Te, Hg or Tl can be too wide as well as too narrow.", "With spin–orbit coupling a gap in r²SCAN+rVV10 is usually too narrow, so it needn't be nearer the real one than the gap without."], "values": {"mean_charges_e": {"In": 0.53, "Al": 1.77, "Sb": -0.84}, "mean_basin_volumes_Å3": {"In": 27.2, "Al": 10.9, "Sb": 43.3}}, "structure": {"cell": {"a": 6.427}, "sites": [["In", "3c", 0, 0.5, 0.5], ["Al", "1a", 0, 0, 0], ["Sb", "4e", 0.2415, 0.2415, 0.2415]], "relaxed_in": "r²SCAN+rVV10", "starting_structure": "an ordered model of a disordered alloy, made by putting other elements into a structure from the Materials Project or the Crystallography Open Database and relaxing it with the learned potential PET-OMat"}, "ground_state": {"method": "r²SCAN+rVV10", "program": "our DFT code", "energy_above_hull_meV_per_atom": 6, "magnetic_order": "none"}, "notes_on_the_results": {"notes": ["The remaining notes are on the crystal's structure and ground state.", "Another structure of this formula, one built by analogy with a form of In₃GaSb₄, in space group I-42m, lies 5 meV per atom below the crystal."]}, "run_times": {"this_property": ["Our DFT code, r²SCAN+rVV10 single point with Bader charges (8 atoms, 128 k-points): 16 s on 4 vCPUs (AMD EPYC)."]}}